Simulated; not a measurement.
{"formula": "BaZn2Sn2", "space_group": "I4/mmm", "property": "optical response and colour of a metal", "method": {"name": "r²SCAN", "program": "dft", "known_error": "In our tests on 21 metals, its reflectance near 633 nm missed the measured one by 4 percentage points in the median, but by 19 to 28 in copper, TiN and AuAl₂, and in an earlier test by 38 in VN."}, "notes": ["The spectrum is that of independent particles, without local fields or spin–orbit coupling. The free electrons' damping isn't calculated, but taken as 0.1 eV. The transitions between bands are smeared by 0.1 eV, and their lifetimes, which would smooth peaks and dips, are left out.", "A reflectance is a flat surface's at normal incidence, and the colour is that of its mirror reflection in daylight. They and ε are means over polarisations. The film is free-standing and has that mean ε, and the sunlight is AM1.5G. The sphere is far smaller than the wavelength, and a value for a range is a mean over photon energy.", "The lowest plasmon is taken as the first energy at which ε₁ rises through zero with an ε₂ under 2, or under 5 if that zero is sharp. The strongest peak of energy loss can lie far higher. Over 8 eV ε₁ often grazes zero, so the plasmon can be many eV wide, and another zero could have counted. Its energy hasn't been tested against measurement."], "caution": "The crystal's structure or ground state is in some doubt; see the notes after the results.", "values": {"unscreened_plasma_energy_of_free_electrons_eV": 3.58, "least_unscreened_plasma_energy_over_polarisations_eV": 2.73, "polarisation_of_plasmon_and_onset": "across c", "lowest_plasmon_eV": 11.7, "interband_onset_eV": null, "reflectance_percent": {"450 nm": 59, "550 nm": 58, "633 nm": 54, "650 nm": 55}, "permittivity_at_633_nm": {"ε1": 3.7, "ε2": 25}, "interband_ε2": {"0.5 eV": 21, "0.75 eV": 17, "1 eV": 18, "1.25 eV": 24, "1.5 eV": 28, "2 eV": 24, "3 eV": 16, "5 eV": 5.2}, "colour_CIELAB": {"L*": 80, "a*": -3, "b*": -2, "C*": 4}, "sunlight_absorbed_by_an_opaque_piece_percent": 44, "daylight_through_a_10_nm_film_percent": 17, "width_of_hyperbolic_range_eV": 0.0, "absorption_of_a_small_sphere_in_water_um2_per_um3": {"400 to 700 nm": 12, "700 to 1350 nm": 4.5}, "mean_interband_ε2_from_800_to_2500_nm": 21}, "structure": {"cell": {"a": 4.813, "c": 11.223}, "sites": [["Ba", "2a", 0, 0, 0], ["Zn", "4d", 0, 0.5, 0.25], ["Sn", "4e", 0, 0, 0.371]], "relaxed_in": "r²SCAN", "starting_structure": "a calculated one from the Open Quantum Materials Database"}, "ground_state": {"method": "r²SCAN", "program": "dft", "energy_above_hull_meV_per_atom": 19, "magnetic_order": "none"}, "notes_on_the_results": {"notes": ["The free electrons' plasma energy is 3.58 eV (3.9 across c and 2.7 along c). The plasmon is given for light polarised across c, where the crystal conducts best. That polarisation's ε₁ first rises through zero at 0.94 eV, but with an ε₂ of 21 that is too damped to count as a plasmon. The lowest zero that is sharp, or has little loss, is the plasmon at 11.70 eV.", "Up to 8 eV, the mean ε₂ of the transitions between bands has a local peak of 29 at 1.6 eV. For light polarised across c, the ε₂ of the transitions between bands is already over 1 at 0.3 eV, the lowest energy that is looked at, so no onset is given. A clear window, in which it stays under 1 just above the plasmon, is looked for only where the plasmon lies under 5 eV.", "At 633 nm, depending on the polarisation, it reflects 51% across c and 60% along c, a contrast of 9 points.", "The absorption of a small sphere of it in water has no strong, clear peak between 0.5 and 5 eV, but rises to 99 μm² per μm³ by 5 eV. The sphere's plasmon needs ε₁ near −3.5 and a small ε₂.", "From 0.49 eV to 0.93 eV, ε₁ is negative for one polarisation and positive for another, and that is the widest of several such stretches. But to count as hyperbolic it has to be larger in size than ε₂ in both, and no such range is 0.05 eV wide. Within that stretch it comes nearest at 0.65 eV, where ε is −22 + 26i across c and 13 + 15i along c.", "The remaining notes are on the crystal's structure and ground state.", "The crystal lies 19 meV per atom above another structure of this formula, a measured one (COD 7222661) in space group P4/nmm."]}, "run_times": {"this_property": ["r²SCAN single point with independent-particle optics (5 atoms, 512 k-points, 74 bands, k·p interpolation between the k-points): 89 s on 4 vCPUs (Intel Xeon)."]}}